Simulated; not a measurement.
{"formula": "RbCa2Nb3O10", "space_group": "P4/mmm", "property": "band gap under pressure", "method": {"name": "r²SCAN, from cells of slightly less and more volume with the shape and atoms relaxed, at 0 K", "program": "dft", "known_error": "In our tests of r²SCAN on nine mostly stiff crystals without moments, the gap's dE/d ln V was on average 1.0 eV from the measured one and its dE/dP 7 meV per GPa, though a soft crystal's error per GPa can be many times that."}, "notes": ["The remaining notes are on the crystal's structure and ground state.", "A real form can lie above another if it is made at high pressure or temperature. DFT can also misrank two forms, as r²SCAN puts rutile above anatase, and hcp Co above bcc.", "The gap in r²SCAN is typically 20 to 30% too narrow, by our tests."], "caution": "Some of these results are doubtful; see the notes after them.", "values": {"gap_slope_with_pressure_meV_per_GPa": 5.4, "gap_slope_with_log_volume_eV": -0.5, "least_direct_gap_slope_with_log_volume_eV": null, "hydrostatic_bulk_modulus_GPa": 92.7}, "structure": {"cell": {"a": 3.907, "c": 15.058}, "sites": [["Rb", "1a", 0, 0, 0], ["Ca", "2g", 0, 0, 0.3506], ["Nb", "1d", 0.5, 0.5, 0.5], ["Nb", "2h", 0.5, 0.5, 0.2179], ["O", "2e", 0, 0.5, 0.5], ["O", "2h", 0.5, 0.5, 0.1005], ["O", "2h", 0.5, 0.5, 0.3708], ["O", "4i", 0, 0.5, 0.2464]], "relaxed_in": "r²SCAN", "starting_structure": "a calculated one from the Materials Project"}, "ground_state": {"method": "r²SCAN", "program": "dft", "energy_above_hull_meV_per_atom": 46, "band_gap_eV": 2.09, "magnetic_order": "none"}, "notes_on_the_results": {"notes": ["With 2% less and more volume (steps of 0.02 in ln V), and the shape and atoms relaxed, the pressure changes by +2.00 and −1.71 GPa, which is a bulk modulus of 92.7 GPa. Each 1% of volume changes a by 0.19% and c by 0.62%.", "The r²SCAN gap changes by +7 meV when squeezed and by −13 meV when stretched, so dE/d ln V is −0.50 eV and dE/dP is 5.4 meV per GPa. The two sides differ, so that slope is rough.", "The least direct gap changes by −42 meV when squeezed and by +26 meV when stretched. Those make no single slope. The squeezed side alone gives a dE/d ln V of 2.08 eV and the stretched side 1.28, and neither counts as a result.", "A slope of under 1 eV in the volume is within the method's error, so even its sign is unsure.", "The remaining notes are on the crystal's structure and ground state.", "The crystal lies 46 meV per atom above another structure of this formula, one from OQMD in space group Pc."]}, "run_times": {"this_property": ["r²SCAN relaxation in a fixed cell, 5 runs (16 atoms, 196 k-points): from 10 s (3 steps) to 22 s (7 steps) on 16 vCPUs (AMD EPYC), summing to 79 s.", "r²SCAN single point with band energies, 3 runs (16 atoms, 36 k-points): from 17 s (bands at 30 k-points) to 19 s (bands at 39 k-points) on 4 vCPUs (AMD EPYC), summing to 54 s.", "Together these used 25 vCPU-minutes."]}}